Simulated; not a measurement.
{"formula": "ThS2", "space_group": "Pnma", "property": "relaxed structure and ground state", "method": {"name": "rev-vdW-DF2", "program": "VASP 6.6.1", "in_general": "The crystal is relaxed with density functional theory in VASP, a plane-wave PAW code, using rev-vdW-DF2, a nonlocal van der Waals functional, with spin. DFT starts from a learned potential's guess (PET-MAD or PET-OMat) where that lies near the starting structure, and from the starting structure too where the guess goes far. A few collinear magnetic orders are tried wherever a moment survives, and the relaxation keeps the starting symmetry unless such an order lowers it. All this is at 0 K, for perfectly ordered crystals, without zero-point energy, spin–orbit coupling or a Hubbard U. VASP gives the energies, forces and stresses, and our own optimiser moves the atoms and the cell, with the stress corrected for the finite cutoff."}, "notes": ["Thorium has no stable isotope, so this crystal is radioactive."], "values": {"volume_Å3_per_atom": 22.23, "density_g_per_cm3": 7.37, "formation_energy_eV_per_atom": -2.135, "band_gap_eV": 0.89, "least_direct_gap_eV": 0.89, "magnetic_order": "none"}, "structure": {"cell": {"a": 7.256, "b": 4.261, "c": 8.63}, "sites": [["Th", "4c", 0.2491, 0.25, 0.1201], ["S", "4c", 0.36, 0.25, 0.4306], ["S", "4c", 0.4704, 0.25, 0.8336]], "relaxed_in": "rev-vdW-DF2", "starting_structure": "a measured one from the Crystallography Open Database", "before_relaxation": {"space_group": "Pnma", "cell": {"a": 7.267, "b": 4.273, "c": 8.615}, "sites": [["Th", "4c", 0.2474, 0.25, 0.1198], ["S", "4c", 0.3597, 0.25, 0.4302], ["S", "4c", 0.4703, 0.25, 0.8338]]}}, "measured": ["Measured at an unlisted temperature: a = 7.267 Å, b = 4.273 Å and c = 8.615 Å (Zeitschrift für Naturforschung A 39, 778, 1984; COD 7222862). The relaxed volume is 0.3% smaller. In the measured cell, the relaxed fractional coordinates put every atom within 0.02 Å of its measured place."], "notes_on_the_results": {"notes": ["Relaxed ThS₂: space group Pnma, 12 atoms in the primitive cell, 22.23 Å³ per atom, 7.37 g/cm³", "Neighbours: Th has 9 S at 2.80 to 3.24 Å. S1 has 4 Th (3 at 2.80 and 1 at 2.86 Å). S2 has 5 Th (1 at 2.95, 2 at 2.97 and 2 at 3.24 Å).", "Formation energy: −2.135 eV per atom, from fcc Th (space group Fm-3m) and orthorhombic S₈ (space group Fddd).", "Magnetism: no moments survive from a start with parallel spins.", "Band gap (rev-vdW-DF2): 0.89 eV, direct, at Γ."]}, "run_times": {"this_calculation": ["VASP, rev-vdW-DF2 single point, 3 runs (12 atoms): from 70 s (24 k-points, spin-polarised, light settings) to 3.4 min (96 k-points) on 16 vCPUs (AMD EPYC), summing to 7.1 min.", "The learned potential PET-OMat, finite-difference Hessian to precondition DFT's relaxation (12 atoms): 15 s on 4 vCPUs (AMD EPYC).", "VASP, rev-vdW-DF2 relaxation (12 atoms, 40 k-points, 5 steps): 5.9 min on 16 vCPUs (AMD EPYC).", "VASP, rev-vdW-DF2 single point with band energies (12 atoms, 72 k-points, bands at 118 k-points): 2.4 min on 16 vCPUs (Intel Xeon).", "Together these used 4.1 vCPU-hours."]}}